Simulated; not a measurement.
{"formula": "CaFeP2O7", "space_group": "P-1", "property": "refractive index and optical absorption", "method": {"name": "r²SCAN+U by independent particles, moved to HSE06's gap, without excitons, local fields, phonons or spin–orbit coupling", "program": "dft", "known_error": "We have no test on magnets, and in our tests on 54 other crystals with direct gaps over 1.2 eV, it missed the refractive index measured below the gap by 3% on average."}, "notes": ["In a magnet one shift for all transitions is crude, and those within an ion's own shell, which colour many such crystals, are missing.", "The onsets share the error of HSE06's gap. In our tests on 44 magnetic insulators of 3d metals, HSE06 missed the measured gap, mostly an edge of absorption, by 0.7 eV on average, and was usually too wide.", "The remaining notes are on the crystal's structure and ground state.", "In our tests on oxides, the gap in r²SCAN with a U missed measured ones by 0.5 eV on average, and was about as often too wide as too narrow.", "r²SCAN+U can choose the wrong magnetic order, or give one to a crystal that really has none."], "values": {"refractive_index_at_long_wavelengths": 1.7, "electronic_permittivity": 2.89, "refractive_index_at_589_nm": 1.72, "refractive_index_at_589_nm_by_polarisation": {"at 19° from c": 1.7, "at 12° from b": 1.71, "at 15° from a": 1.73}, "birefringence_at_long_wavelengths": 0.028, "birefringence_at_589_nm": 0.03, "abbe_number": 64, "onset_of_direct_absorption_at_1_per_μm_eV": 5.09, "onset_above_band_gap_eV": 0.89, "onset_of_direct_absorption_at_10_per_μm_eV": 6.94, "direct_absorption_at_589_nm_per_μm": 0, "efficiency_of_an_ideal_solar_cell_0.5_μm_thick_by_direct_absorption_percent": 0.0}, "structure": {"cell": {"a": 6.505, "b": 6.561, "c": 6.508, "alpha": 87.37, "beta": 67.38, "gamma": 82.38}, "sites": [["Ca", "2i", 0.2363, 0.1187, 0.2945], ["Fe", "2i", 0.3962, 0.3545, 0.7244], ["P", "2i", 0.1361, 0.6252, 0.1779], ["P", "2i", 0.2705, 0.859, 0.7613], ["O", "2i", 0.1028, 0.3737, 0.6518], ["O", "2i", 0.1009, 0.7671, 0.9815], ["O", "2i", 0.1255, 0.9429, 0.637], ["O", "2i", 0.2422, 0.4137, 0.0759], ["O", "2i", 0.2919, 0.7293, 0.2503], ["O", "2i", 0.3812, 0.0227, 0.8266], ["O", "2i", 0.4527, 0.6822, 0.6406]], "relaxed_in": "r²SCAN+U (U = 2.5 eV on Fe)", "starting_structure": "a calculated one from the Materials Project"}, "ground_state": {"method": "r²SCAN+U", "program": "dft", "energy_above_hull_meV_per_atom": 0, "magnetic_order": "antiferromagnetic"}, "notes_on_the_results": {"notes": ["Every transition is moved up by 0.69 eV, which makes the least direct gap 4.21 eV, as in HSE06. That is also its band gap.", "The transition across r²SCAN+U's least direct gap is forbidden or nearly so: its Kane energy 2|p|²/m is under 0.01 eV. No transition at that point up to 3.0 eV higher has a mean Kane energy of 1 eV.", "Direct absorption that is under 1 per μm, but can still matter in a thick piece, begins at the least direct gap of 4.21 eV.", "Some polarisation reaches 1 per μm at 4.74 eV, and each has done so by 6.02 eV. But they don't all reach it at once until 6.35 eV."]}, "run_times": {"this_property": ["HSE06 single point with band energies (44 atoms, 12 k-points, bands at 7 k-points, spin-polarised): 2.1 min on 16 vCPUs (Intel Xeon 6975P-C).", "r²SCAN+U single point with independent-particle optics, 2 runs (44 atoms, 84 k-points, spin-polarised): 2.5 min (1 k-point for the optics, 110 empty bands) and 42 min (156 empty bands) on 16 vCPUs (AMD EPYC).", "Together these used 12 vCPU-hours."]}}